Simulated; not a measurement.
{"formula": "ZnFeGeO4", "space_group": "P4_122", "property": "refractive index and optical absorption", "method": {"name": "r²SCAN+U by independent particles, moved to HSE06's gap, without excitons, local fields, phonons or spin–orbit coupling", "program": "dft", "known_error": "We have no test on magnets, and in our tests on 54 other crystals with direct gaps over 1.2 eV, it missed the refractive index measured below the gap by 3% on average."}, "notes": ["In a magnet one shift for all transitions is crude, and those within an ion's own shell, which colour many such crystals, are missing.", "The onsets share the error of HSE06's gap. In our tests on 44 magnetic insulators of 3d metals, HSE06 missed the measured gap, mostly an edge of absorption, by 0.7 eV on average, and was usually too wide.", "The remaining notes are on the crystal's structure and ground state.", "In our tests on oxides, the gap in r²SCAN with a U missed measured ones by 0.5 eV on average, and was about as often too wide as too narrow.", "r²SCAN+U can choose the wrong magnetic order, or give one to a crystal that really has none."], "caution": "Some of these results are doubtful; see the notes after them.", "values": {"refractive_index_at_long_wavelengths": 2.0, "electronic_permittivity": 4.01, "refractive_index_at_589_nm": 2.06, "birefringence_at_long_wavelengths": 0.0, "birefringence_at_589_nm": 0.001, "abbe_number": null, "onset_of_direct_absorption_at_1_per_μm_eV": 3.2, "onset_above_band_gap_eV": 1.3, "onset_of_direct_absorption_at_10_per_μm_eV": 4.51, "direct_absorption_at_589_nm_per_μm": 0.026, "efficiency_of_an_ideal_solar_cell_0.5_μm_thick_by_direct_absorption_percent": 6.5}, "structure": {"cell": {"a": 5.929, "c": 8.381}, "sites": [["Zn", "4a", 0, 0.2515, 0], ["Fe", "4b", 0.5, 0.2509, 0], ["Ge", "4c", 0.2467, 0.2467, 0.375], ["O", "8d", 0.0024, 0.2481, 0.2511], ["O", "8d", 0.2483, 0.4924, 0.4966]], "relaxed_in": "r²SCAN+U (U = 2.5 eV on Fe)", "starting_structure": "a calculated one from the Open Quantum Materials Database"}, "ground_state": {"method": "r²SCAN+U", "program": "dft", "energy_above_hull_meV_per_atom": 22, "magnetic_order": "antiferromagnetic"}, "notes_on_the_results": {"notes": ["Every transition is moved up by 0.53 eV, which makes the least direct gap 1.90 eV, as in HSE06. That is also its band gap.", "The transition across r²SCAN+U's least direct gap is forbidden or nearly so: its Kane energy 2|p|²/m is under 0.01 eV. The first transition at that point whose mean Kane energy is 1 eV or more lies 2.41 eV higher.", "Direct absorption that is under 1 per μm, but can still matter in a thick piece, begins at the least direct gap of 1.90 eV.", "The polarisations' onsets lie close together: their spread, from where one reaches 1 per μm to where all do, is 0.05 eV.", "Up to 9 eV, the mean ε₂, smoothed by 0.1 eV, has peaks of 2.9 at 5.7 eV and 3.1 at 6.5 eV.", "Light of 589 nm lies above the direct gap, so the index there is the real part of a complex one, which we haven't tested and which can change fast with the wavelength. The mean index rises by 0.0443 from 656 to 486 nm, for an Abbe number of 24.0, which doesn't count, since the crystal absorbs at or near those wavelengths.", "Sunlight (AM1.5G) offers 16.9 mA/cm² above the band gap of 1.90 eV, of which a film 500 nm thick on a mirror, with no reflection at its front, absorbs 4.5. With only the radiative loss of a perfect absorber with that gap, a film's efficiency would be 6.5%."]}, "run_times": {"this_property": ["HSE06 single point with band energies (56 atoms, 8 k-points, bands at 3 k-points, spin-polarised): 2.6 min on 32 vCPUs (Intel Xeon).", "r²SCAN+U single point with independent-particle optics (56 atoms, 96 k-points, 48-point k-mesh for the optics, 444 bands, k·p interpolation between the k-points, spin-polarised): 5.0 min on 16 vCPUs (Intel Xeon).", "r²SCAN+U single point with independent-particle optics (56 atoms, 96 k-points, 1 k-point for the optics, 108 empty bands, spin-polarised): 5.1 min on 16 vCPUs (Intel Xeon).", "Together these used 4.1 vCPU-hours."]}}